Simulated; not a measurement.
{"formula": "CuNb2O6", "space_group": "P-1", "property": "altermagnetism and spin splitting", "method": {"name": "r²SCAN+U (U = 3 eV on Cu)", "program": "dft", "known_error": "Its classing of a given order agreed with a second analysis for all 137 antiferromagnets in our tests, so it is as sure as the calculated order and structure."}, "notes": ["These values belong to the calculated collinear order, which may well not be the real one, and another order would have others.", "In the calculated order, spins are opposed in all of the Cu–Cu pairs at 3.84 Å and in none at 5.15 Å. The real crystal's pattern can be another.", "The remaining notes are on the crystal's structure and ground state.", "A non-collinear magnetic order, of which none was calculated, may be lower.", "In our tests on ten oxides and oxychlorides of divalent Cu, the gap in r²SCAN with a U missed measured ones by 0.4 eV on average, and was from 1.0 too narrow to 0.4 too wide.", "r²SCAN+U can choose the wrong magnetic order, or give one to a crystal that really has none."], "values": {"is_altermagnet": false, "largest_spin_moment_within_a_sphere_μB": 0.72}, "structure": {"cell": {"a": 3.842, "b": 5.153, "c": 6.546, "alpha": 66.04, "beta": 86.23, "gamma": 71.14}, "sites": [["Cu", "1a", 0, 0, 0], ["Nb", "2i", 0.1721, 0.6358, 0.642], ["O", "2i", 0.0163, 0.974, 0.7082], ["O", "2i", 0.249, 0.3057, 0.898], ["O", "2i", 0.3127, 0.3937, 0.4267]], "relaxed_in": "r²SCAN+U (U = 3 eV on Cu)", "starting_structure": "a calculated one from the Open Quantum Materials Database"}, "ground_state": {"method": "r²SCAN+U", "program": "dft", "energy_above_hull_meV_per_atom": 31, "magnetic_order": "antiferromagnetic"}, "notes_on_the_results": {"notes": ["It isn't an altermagnet, since a translation takes one spin's atoms to the other's, which makes the two spins' bands the same at every k-point. None of the orders that were searched is one.", "The remaining notes are on the crystal's structure and ground state.", "The crystal lies 31 meV per atom above another structure of this formula, a measured one (COD 1006090) in space group P2_1/c."]}}